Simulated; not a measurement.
{"material": "amorphous Sb₃₈Ge₃₂Se₃₀", "family": "selector and phase-change alloys", "design": {"base": "Se", "second": "Ge", "second_percent": 32, "third": "Sb", "third_percent": 38, "fourth": null, "fourth_percent": 0}, "nominal_atomic_percent": {"Ge": 32.0, "Sb": 38.0, "Se": 30.0}, "method": "One cell of this glass, which learned potentials quenched from the melt and DFT then relaxed. One cell's values scatter about the glass's. The melts were cooled under a load, which was chosen to bring six trial glasses near their measured densities. So fast a quench leaves more disorder than a real glass has, and the composition may really crystallise or unmix. VASP then calculated the cells in r²SCAN+rVV10 at one k-point, without spin. A cell counts as relaxed if no force is over 0.15 eV/Å. A learned potential proposes how the ions follow a strain or a field, and directions in which it slides are pinned. That can leave one cell's modulus a fifth too high. The moduli are Voigt's averages, an upper bound. Neighbours are counted within 0.4 Å of the sum of their covalent radii but not across four-membered rings, and their means are over the atoms. The mean bond length averages each kind of bond's median. The formation energy is from the elements' crystals and molecules, whose runs had their own cutoff and k-meshes, with no correction. The electrons' responses are plain r²SCAN's. The spectrum is of independent electrons on a finer mesh, with the empty bands raised by HSE06's shift. Tauc's line is fitted where α is 100,000 to 400,000 per cm. The index is at 1550 nm, from that spectrum alone. The index leaves out the defects' absorption, below the Tauc gap or under 0.25 eV in r²SCAN. A nearly gapless cell's index can be a fifth from the others'.", "check_against_measurements": {"summary": "Against measurements on chalcogenide films and glasses, this method's mean error, and its root-mean-square error in a change, were: density 3% low and 4% (32 cases, and 1 with no value); Young's modulus 14% low and 20% (32 cases); index 7% high and 11% (18 cases); dielectric constant κ 4% high and 24% (8 cases, and 2 with no value); Tauc gap 22% low and 29% (27 cases). Over amorphous materials of all sorts, they were 1% high and 2% for 50 bond lengths, and 1% high and 13% for 53 coordination numbers. Between like materials the Tauc gap did no better than predicting no change. There were too few cases to judge dielectric constant κ. No formation energy or thermal conductivity was compared.", "properties": {"density": {"bar": "met", "least_change_taken_as_resolved": "10%"}, "Young's modulus": {"bar": "missed, with an error in a change of 20%, against a bar of 13% and 44% for predicting no change", "least_change_taken_as_resolved": "22%"}, "refractive index": {"bar": "missed, with an error in a change of 11%, against a bar of 3.5% and 22% for predicting no change", "least_change_taken_as_resolved": "13%"}, "mean bond length": {"bar": "missed, with an error in a change of 2.7% among films, against a bar of 2% and 22% for predicting no change", "least_change_taken_as_resolved": "4%"}, "mean coordination number": {"bar": "missed, with an error in a change of 13% (15% among films), against a bar of 10% and 69% for predicting no change", "least_change_taken_as_resolved": "17%"}}, "failed": {"Tauc gap, between like materials": "an error in a change of 29%, against a bar of 9% and 24% for predicting no change"}}, "atoms_in_the_cell": {"Ge": 32, "Sb": 38, "Se": 30}, "density_g_per_cm3": 5.428, "youngs_modulus_gpa": 33.929, "mean_coordination": 3.16, "mean_bond_length_angstrom": 2.642, "formation_energy_ev_per_atom": -0.003, "refractive_index": 4.91, "tauc_gap_ev": 0.276, "bulk_modulus_gpa": 24.657, "shear_modulus_gpa": 13.351, "hse06_gap_between_levels_at_gamma_ev": 0.569, "failures": ["It gave no response to a field. Its gap in r²SCAN is under 0.25 eV, which is too narrow for a finite field."], "structure_from_the_learned_potential": {"cubic_cell_side_angstrom": 14.128, "positions_angstrom": {"Ge": [[11.264, 2.969, 1.815], [9.811, 1.875, 11.375], [3.731, 9.823, 6.378], [4.519, 2.898, 3.517], [1.62, 9.139, 7.479], [9.084, 7.334, 5.675], [13.379, 0.948, 6.285], [14.072, 7.338, 7.628], [13.08, 10.852, 0.695], [11.251, 1.353, 9.395], [8.949, 4.202, 11.208], [8.067, 12.133, 5.878], [7.771, 0.577, 11.016], [3.524, 1.373, 5.139], [10.485, 13.24, 8.674], [8.157, 12.886, 9.469], [0.289, 3.697, 8.904], [2.103, 13.153, 12.0], [7.14, 9.843, 13.439], [6.225, 9.736, 3.222], [5.867, 1.892, 10.245], [6.413, 5.485, 7.532], [1.12, 1.337, 4.653], [2.165, 0.865, 1.029], [11.202, 5.978, 13.244], [2.68, 4.584, 3.459], [10.721, 13.546, 1.284], [6.436, 3.064, 6.731], [4.076, 10.445, 10.201], [2.65, 2.838, 11.297], [13.701, 1.463, 9.716], [9.536, 0.902, 13.735]], "Sb": [[13.521, 3.57, 0.419], [13.827, 6.078, 9.948], [4.455, 1.481, 7.688], [10.681, 12.761, 6.064], [10.504, 3.075, 7.449], [11.412, 7.738, 11.239], [11.965, 8.983, 7.464], [7.142, 2.948, 4.137], [13.999, 10.948, 6.54], [3.877, 13.125, 3.949], [12.601, 6.24, 1.43], [1.45, 10.22, 13.989], [5.491, 6.986, 11.278], [10.452, 5.503, 9.396], [5.743, 9.721, 8.131], [0.142, 9.309, 4.177], [6.781, 11.999, 1.925], [3.945, 8.543, 3.992], [8.422, 7.134, 8.278], [4.935, 5.056, 13.411], [10.235, 11.989, 12.003], [7.883, 5.819, 3.784], [9.494, 11.514, 2.764], [11.01, 9.637, 13.526], [7.547, 9.558, 5.472], [2.017, 7.079, 11.395], [14.09, 5.918, 5.383], [4.19, 7.248, 0.97], [8.288, 7.883, 11.813], [9.725, 1.22, 5.27], [2.964, 3.819, 8.771], [0.646, 1.281, 12.146], [8.557, 5.576, 13.482], [4.524, 9.353, 12.645], [4.245, 6.65, 8.629], [7.196, 8.061, 1.448], [9.941, 8.792, 1.931], [6.213, 12.675, 7.722]], "Se": [[9.03, 2.782, 0.991], [3.108, 12.864, 0.019], [12.709, 13.13, 0.023], [8.163, 1.703, 7.739], [11.361, 7.783, 5.199], [2.515, 5.535, 5.681], [3.737, 12.821, 10.258], [6.739, 4.191, 10.228], [2.232, 10.254, 2.955], [7.405, 14.051, 13.298], [13.36, 3.598, 6.747], [12.18, 3.971, 12.313], [5.803, 6.417, 5.254], [6.921, 13.457, 4.179], [1.295, 13.666, 3.037], [8.236, 10.87, 10.721], [11.597, 0.901, 3.087], [2.337, 4.641, 12.887], [11.033, 4.918, 3.169], [3.066, 12.136, 6.231], [0.29, 7.899, 13.169], [4.515, 1.496, 1.609], [11.854, 11.743, 9.946], [12.627, 10.984, 3.053], [0.74, 0.208, 8.086], [1.96, 6.194, 1.865], [0.443, 11.458, 11.915], [0.669, 3.253, 3.247], [1.827, 9.528, 9.828], [4.533, 1.77, 12.22]]}}, "structure_relaxed_by_dft": {"cubic_cell_side_angstrom": 14.18, "positions_angstrom": {"Ge": [[11.183, 2.992, 1.86], [9.863, 1.813, 11.406], [3.715, 9.839, 6.402], [4.436, 2.99, 3.602], [1.586, 9.196, 7.489], [9.112, 7.309, 5.689], [13.457, 0.696, 6.341], [14.006, 7.488, 7.539], [13.088, 10.979, 0.689], [11.326, 1.324, 9.416], [9.141, 4.192, 11.268], [8.139, 12.057, 5.875], [7.752, 0.606, 11.023], [3.447, 1.359, 5.166], [10.524, 13.273, 8.706], [8.182, 12.946, 9.481], [0.231, 3.596, 8.899], [2.226, 13.277, 12.078], [7.375, 9.865, 13.493], [6.314, 9.702, 3.217], [5.906, 2.007, 10.198], [6.534, 5.419, 7.759], [1.056, 1.307, 4.628], [2.292, 0.931, 0.964], [11.475, 5.968, 13.197], [2.553, 4.667, 3.568], [10.783, 13.618, 1.294], [6.438, 3.056, 6.844], [4.013, 10.478, 10.348], [2.676, 2.87, 11.368], [13.789, 1.324, 9.761], [9.525, 0.856, 13.788]], "Sb": [[13.484, 3.4, 0.501], [13.973, 6.128, 9.87], [4.372, 1.528, 7.693], [10.748, 12.773, 6.098], [10.684, 3.044, 7.391], [11.693, 7.626, 11.069], [11.931, 9.228, 7.405], [7.044, 2.973, 4.265], [14.063, 10.903, 6.255], [3.776, 13.132, 3.92], [12.766, 6.134, 1.439], [1.491, 10.35, 14.073], [5.489, 7.079, 11.544], [10.622, 5.466, 9.369], [5.65, 9.79, 8.246], [0.091, 9.15, 3.884], [6.802, 12.01, 1.947], [3.982, 8.579, 3.998], [8.535, 7.15, 8.35], [4.935, 5.009, 13.618], [10.163, 11.921, 12.065], [7.639, 5.848, 3.873], [9.581, 11.658, 2.802], [11.114, 9.557, 13.507], [7.486, 9.486, 5.577], [2.035, 7.187, 11.456], [13.963, 6.289, 5.205], [4.166, 7.23, 1.0], [8.342, 7.826, 11.811], [9.749, 1.173, 5.345], [2.943, 3.83, 8.843], [0.679, 1.294, 12.185], [8.834, 5.571, 13.529], [4.542, 9.59, 12.894], [4.351, 6.628, 8.787], [7.304, 8.02, 1.381], [10.001, 8.935, 1.885], [6.246, 12.671, 7.735]], "Se": [[8.971, 2.699, 1.031], [3.306, 12.978, 0.017], [12.687, 13.238, 14.082], [8.186, 1.609, 7.725], [11.29, 8.174, 5.073], [2.262, 5.56, 5.779], [3.776, 12.864, 10.29], [6.883, 4.285, 10.419], [2.338, 10.344, 3.019], [7.394, 14.053, 13.293], [13.397, 3.338, 6.703], [12.365, 3.872, 12.334], [5.703, 6.372, 5.531], [6.849, 13.375, 4.2], [1.292, 13.755, 2.905], [8.298, 10.836, 10.565], [11.653, 0.94, 3.116], [2.372, 4.657, 12.998], [10.945, 5.023, 3.082], [3.084, 12.176, 6.256], [0.297, 8.062, 13.215], [4.591, 1.709, 1.611], [11.906, 11.854, 10.073], [12.547, 11.275, 2.98], [0.851, 0.088, 8.167], [1.864, 6.285, 1.916], [0.529, 11.625, 11.988], [0.543, 3.312, 3.353], [1.729, 9.582, 9.885], [4.568, 1.78, 12.213]]}}, "run_times": ["melt and quench on a learned NEP in LAMMPS, and an anneal on PET-MAD-S 1.6, 6 runs (100 atoms): 1,027 to 1,711 s each on 4 vCPUs (AMD EPYC).", "r²SCAN+rVV10 relaxation in VASP, 6 runs (100 atoms): 869 to 1,860 s each on 16 vCPUs (AMD EPYC, Intel Xeon).", "r²SCAN response to a field in VASP (100 atoms): 1,433 s on 16 vCPUs (Intel Xeon).", "r²SCAN+rVV10 force constants in VASP (100 atoms): 871 s on 16 vCPUs (AMD EPYC).", "r²SCAN+rVV10 elastic constants in VASP, 6 runs (100 atoms): 1,030 to 1,401 s each on 16 vCPUs (AMD EPYC).", "HSE06 levels in VASP, 4 runs (100 atoms): 123 to 285 s each on 16 vCPUs (AMD EPYC, Intel Xeon).", "r²SCAN optical spectrum in VASP, 4 runs (100 atoms): 259 to 647 s each on 16 vCPUs (AMD EPYC, Intel Xeon).", "r²SCAN response to a field in VASP, with no result, 3 runs: 56 to 177 s each on 16 vCPUs (AMD EPYC, Intel Xeon)."]}